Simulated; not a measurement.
{"film": "amorphous In–Ga–Zn oxide (In:Ga:Zn = 2:3:1)", "defect": "an oxygen vacancy", "method": "Plane-wave PAW DFT in VASP 6.6.1, with the potentials In_d, Ga_d_GW, Zn, O and H, at 450 eV, in a periodic amorphous cell of about 72 metal atoms, made self-consistent at the one k-point (¼, ¼, ¼). Each run begins with a rough one in PBEsol, which in a charged cell gives a BRMIX warning, as it starts from neutral atoms. Every run is a single point at a structure that r²SCAN relaxed in our DFT code, in a cell that a learned potential had quenched. A defect's structure is a minimum from a search about one site. It needn't be the lowest there, nor its charge the stable one. The cell has one defect for about 100 O, and a uniform background cancels any charge. Its O are matched to the perfect film's by the least movement, which also names any vacant site, and a distance from the defect is from the nearest of that site and its H. r²SCAN and LAK are meta-GGAs, and HSE06 is a screened hybrid. A quadrupole coupling, as NMR sees it, is C_Q = eQV_zz/h, where V_zz is the largest principal value in size of the electric field gradient at the nucleus, with the atoms at rest and no spin. η is that tensor's asymmetry, from 0 to 1, and near 1 the sign of C_Q means little. Q is 2.85783 for ²H, −25.58 for ¹⁷O, 772 for ¹¹⁵In, 107 for ⁷¹Ga and 122 for ⁶⁷Zn, in mb (Pyykkö, Mol. Phys. 116, 1328, 2018), the last good to 8%. The cores are frozen, so their polarisation is left out. The atoms described are any H, any hydroxyl's O, the nearest metal to any H on metal and, where electrons are trapped, the nearby metal or pair of metals whose spheres gain most s electrons in r²SCAN. Beside an H, those must also match the metals that hold the electrons in our DFT code. If that leaves no O or no metal, the most changed one is added, which is that within 4 Å whose 1s level the defect moves most, up or down. In, Ga and Zn count as bonded to O within 2.65, 2.35 and 2.5 Å, and to H within 2.45, 2.2 and 2.25, and H to O within 1.3.", "film's_making": "The film is modelled by 8 cubic, periodic and stoichiometric cells of 174 atoms, with no surface and no hydrogen of their own. A learned potential cooled each from a melt, at 10 K/ps from 1,900 to 700 K, at no pressure. r²SCAN relaxed the cells to zero pressure, though a cube keeps a shear stress of about 1 GPa, and aged them: it put a vacancy (neutral, and +2) or a proton at each O, or a hydride beside each metal atom, relaxed, undid that and relaxed again, and kept any form that was over 0.04 eV lower with no O–O or metal–metal bond. A wider search can still find lower ones. A sputtered or ALD film isn't made so, and its structure may differ.", "known_errors": "Against PySCF's r²SCAN with all electrons in 11 small molecules, the gradients at In, Ga and Zn were on average 10 to 12% too small with the usual potentials, and 2 to 4% with semicore ones, which free the next s and p shells. With either they were about 4% too small at O, and 3% too large at H. In four cells of amorphous InGaZnO₄, semicore potentials raised In's by 10%, Ga's by 9% and Zn's by 4%. No value here is corrected for that. In five defects' cells with the usual potentials, a cutoff of 600 eV or four k-points moved an element's in r²SCAN by under 1% on average. No larger cell was tried, and no second code has repeated a film.", "lab_check": "Against seven measured couplings of Zn, Ga and O in crystalline oxides and hydroxides, r²SCAN's median miss was 20%, which misses our bar of 15%, LAK's 20% and HSE06's 18%. r²SCAN's were 20 to 26% too small at three Ga, 43% at the one Zn, and up to 17% too large at three O. With semicore potentials, which we tried afterwards, its median miss was 18%. We found none at In or H, or in a film.", "series": "Quadrupole couplings: oxygen vacancies in amorphous In–Ga–Zn oxide (In:Ga:Zn = 2:3:1)", "cell": {"name": "cell 3, site 169", "atoms_with_no_defect": "In24 Ga36 Zn12 O102", "side_Å": 12.95, "film's_density_g/cm³": 5.81}, "charge": "0", "metals_about_the_vacant_site_in_the_perfect_film": "InGa2", "atoms_within_4_Å_of_the_defect_or_described_below,_by_their_numbers_in_this_cell,_xyz_in_Å": "the vacant site: 0.00 0.00 0.00; In 9: -0.01 -1.13 1.17; Ga 42: -0.80 1.62 0.32; O 172: -0.13 1.26 -1.53; Ga 54: -1.06 -0.43 -1.72; O 147: -2.51 0.75 -0.09; O 151: 0.87 2.49 0.91; In 12: 1.95 1.71 -1.19; O 161: 1.16 -0.07 2.62; O 111: 1.42 -2.53 0.19; O 152: -1.86 -1.96 -1.11; O 107: 0.30 -1.52 -2.66; O 115: 2.85 -0.32 -1.48; O 160: -2.24 -0.63 2.59; In 3: 2.14 -2.25 -1.78; Ga 45: -3.42 -0.08 1.25; O 89: -0.96 -2.96 1.90; O 155: -1.69 3.27 0.07; In 17: 2.37 1.61 2.35; O 119: 3.39 1.48 0.40; O 158: -2.13 0.08 -3.17", "about_this_form": ["In r²SCAN this form's highest filled level lies 0.3 to 0.7 eV under the conduction edge. "], "nuclei": [{"nucleus": "¹⁷O of atom 172", "is": "the most changed O within 4 Å", "neighbours_(and_how_many_O_each_metal_has)": "Ga at 1.94 Å (4 O), Ga at 2.00 Å (4 O), In at 2.16 Å (6 O), In at 2.52 Å (6 O)", "from_the_defect_Å": 1.98, "in_the_perfect_film": "Ga at 1.96 Å (5 O), In at 2.10 Å (6 O), In at 2.28 Å (6 O), In at 2.37 Å (6 O)", "moved_from_there_Å": 0.75, "in_the_perfect_film_in_r²SCAN": {"C_Q_MHz": 2.53, "η": 0.59}, "C_Q_MHz": {"r²SCAN": -3.26, "LAK": -3.15, "HSE06": -3.48}, "η": {"r²SCAN": 0.84, "LAK": 0.83, "HSE06": 0.81}}, {"nucleus": "¹¹⁵In of atom 9", "is": "a metal with a share of the trapped electrons", "neighbours": "O at 2.14, 2.19 and 2.23 Å; nearest metal Ga at 2.99 Å", "from_the_defect_Å": 1.63, "in_the_perfect_film": "O at 2.05, 2.08, 2.10 and 2.14 Å; nearest metal Ga at 3.24 Å", "moved_from_there_Å": 0.49, "s_electrons_gained_in_r²SCAN": 0.16, "in_the_perfect_film_in_r²SCAN": {"C_Q_MHz": -264, "η": 0.96}, "C_Q_MHz": {"r²SCAN": -184, "LAK": -197, "HSE06": -201}, "η": {"r²SCAN": 0.95, "LAK": 0.91, "HSE06": 0.94}}, {"nucleus": "⁷¹Ga of atom 42", "is": "a metal with a share of the trapped electrons", "neighbours": "O at 1.90, 1.97, 1.97 and 2.00 Å; nearest metal Ga at 2.91 Å", "from_the_defect_Å": 1.83, "in_the_perfect_film": "O at 1.89, 1.94, 1.96, 1.97 and 1.99 Å; nearest metal Ga at 2.91 Å", "moved_from_there_Å": 0.23, "s_electrons_gained_in_r²SCAN": 0.05, "in_the_perfect_film_in_r²SCAN": {"C_Q_MHz": 22.8, "η": 0.83}, "C_Q_MHz": {"r²SCAN": 22.4, "LAK": 23.1, "HSE06": 23.3}, "η": {"r²SCAN": 0.11, "LAK": 0.18, "HSE06": 0.11}}], "other_atoms_within_4_Å": {"columns": "the atom (and its neighbours), its distance from the defect in Å, C_Q in MHz in the perfect film in r²SCAN, the same here in r²SCAN, LAK and HSE06, and η here in r²SCAN", "rows": ["Ga 54 (4 O) 2.06 -17.4 -22.1 -22.4 -23.1 0.83", "O 147 (Ga2Zn) 2.62 -4.25 -3.87 -3.76 -4.02 0.77", "O 151 (In2Ga2) 2.79 3.86 -3.54 -3.41 -3.55 0.69", "In 12 (6 O) 2.86 -196 -56 -58 -61 0.99", "O 161 (In3) 2.86 5.79 5.87 5.39 6.14 0.21", "O 111 (In3Ga) 2.91 -2.29 1.82 1.70 1.98 0.85", "O 152 (In2Ga) 2.92 -4.04 -4.65 -4.41 -4.79 0.47", "O 107 (In2GaZn) 3.08 2.32 2.25 2.09 2.40 0.95", "O 115 (In3Zn) 3.23 -1.76 -1.53 -1.38 -1.73 0.72", "O 160 (InGa2) 3.49 -3.13 -3.37 -3.26 -3.52 0.87", "In 3 (6 O) 3.58 -86 66 66 70 0.95", "Ga 45 (4 O) 3.64 -16.1 -14.7 -14.9 -15.6 0.25", "O 89 (In2Ga) 3.65 3.58 3.94 3.69 4.13 0.54", "O 155 (In2GaZn) 3.68 3.03 3.26 3.20 3.38 0.38", "In 17 (6 O) 3.71 -143 -180 -179 -191 0.07", "O 119 (In2Zn2) 3.72 -1.91 -1.88 -1.83 -1.92 0.68", "O 158 (InGaZn) 3.82 4.69 4.72 4.45 4.90 0.54"]}, "run_times": ["r²SCAN ground state, with core levels and field gradients, in VASP, 2 runs (173 to 174 atoms): 784 to 805 s each on 16 vCPUs (AMD EPYC).", "LAK ground state, with core levels and field gradients, in VASP (173 atoms): 829 s on 16 vCPUs (AMD EPYC).", "HSE06 ground state, with core levels and field gradients, in VASP (173 atoms): 3,460 s on 16 vCPUs (AMD EPYC)."]}